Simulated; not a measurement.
{"pair": "Ni–Hf", "atomic_numbers": [28, 72], "series": ["Short-range repulsion between Ni and another atom", "Short-range repulsion between Hf and another atom"], "about": "The energy of two neutral atoms as they're pushed together, over that of the separate atoms in the same method. It sets how an ion scatters and slows in plasma etching, sputtering and implantation. Each value is that of the lowest electronic state found with the nuclei at rest. A real collision can be too fast to stay in that state, and can eject electrons, and in a solid the neighbours change the last few eV.", "method": "All-electron calculations in PySCF, spin-unrestricted, with scalar relativity (spin-free X2C), Gaussian nuclei, density fitting and no spin–orbit coupling. The basis is Dyall's uncontracted all-electron triple-zeta one, to which we added even-tempered diffuse functions, and d and f functions in its gaps. It has no counterpoise correction. Of the functionals, r²SCAN is the main one, and only ωB97M-V has a term for dispersion.", "search": "At each distance r²SCAN searched the spins and the numbers of filled σ, π, δ and φ orbitals, in the like double-zeta basis, with real orbitals and the symmetry C2v. It moved one electron at a time, tried the neighbouring distances' configurations and orbitals, and tried opposite spins on the two atoms. The other methods ranked up to twelve of its configurations within 2 eV of its lowest, in that basis. Its own lowest few and each of theirs were then run in the triple-zeta basis, where each method gives its lowest. They all start from r²SCAN's orbitals, so they can miss a state that it puts higher or lacks, as where Hartree–Fock would part the two spins further, or slide into another of the same symmetry. No solution's stability was tested, so one may be a saddle point, and too high. For each free atom, up to eight within 2 eV were run in every method. A d-block atom was also run from every high-spin filling of its s and d orbitals, and of their hybrids. Under about 100 eV, Hartree–Fock then made a like search of its own for the pair, and gives the lower of its two results. MP2 and CCSD(T) weren't run on that search's states.", "correlated_methods": "CCSD(T) is unrestricted MP2 in the triple-zeta basis, plus the difference between CCSD(T) and MP2 in the double-zeta one, without its highest empty orbitals. For the pair it's the lowest over the configurations that are lowest in r²SCAN, ωB97M-V or MP2. A run with an amplitude over 0.6 has broken down, and isn't counted, for the pair or for an atom. CCSD(T) also needs the same Hartree–Fock determinant in both bases. So under 100 eV it isn't given where a jump in the difference between their MP2 correlation energies suggests otherwise, as at about 0.2% of points. MP2 and CCSD(T) correlate the outer 34 of the 100 electrons, and are given only at distances where a gap still lies between those and the rest. In MP2 tests of four heavy pairs that freeze shallow shells, that raised the repulsion by up to 4% at 20 to 110 eV, and by up to 16% at a few eV.", "formulas": "ZBL, Kr–C and Molière aren't calculations of this pair. They're the general screened Coulomb formulas that simulators of sputtering and implantation use, with the last two on Firsov's screening length, as in SDTrimSP's manual (Mutzke et al., report IPP 2019-02).", "numerical_checks": "A sample of 89 pairs was searched again, about twice as widely. Atoms with open d shells are the hardest to search, and there is one such atom in 39 of those pairs, and two in 14. Of the sample's 1845 distances, the second search was over 0.05 eV lower at 5 (at worst by 0.08 eV, for Mg–La at 2.2 Å, or 4% of its energy of 2.11 eV), and the first at 4 (at worst by 0.12 eV, for Br–Zr at 2 Å, or 7.1% of its energy of -1.67 eV). At 24 test geometries of 12 pairs, a much finer grid, exact integrals on the same density, and dropping fewer nearly dependent functions each moved r²SCAN's repulsion by at most 0.004 eV, and at most 0.7%.", "lab_check": "This sort of pair hasn't been checked against measurements, which we have only for pairs of noble gases. Pairs of noble gases missed our check against 26 curves of 14 pairs, which were fitted to the scattering of fast beams between 1954 and 1974, and mostly come from one review (Leonas, Sov. Phys. Usp. 15, 266 (1973)). At the middles of those curves, from 0.4 to 78 eV, r²SCAN's closest approach is off by a mean 5.4% (the mark was 5%, the signed mean is +3.7% and the worst 13%), CCSD(T)'s by 5.4% and the ZBL formula's by 9.7%. In its changes between pairs, of a mean 0.61 Å, r²SCAN is off by 21% (the mark was a third), with the right sign in 219 of the 222 over 0.1 Å.", "doubts": ["All the methods lack spin–orbit coupling, which is strong in Hf. In rough tests of six pairs with W, Pt, Pb or Bi (smeared r²SCAN without spin, in the double-zeta basis), it raised the repulsion by 8 to 48% at 2 to 5 eV, and moved it by up to 5% near 35 eV, and by at most 0.6% over 200 eV. So the last few eV are probably too low, and the free atom's spin needn't be the real one's.", "Some of these results are doubtful; see the notes after them."], "free_atoms_in_r²SCAN": {"Ni": {"spin": 2, "highest_filled_level_eV": -5.01}, "Hf": {"spin": 2, "highest_filled_level_eV": -3.78}}, "energies_eV": [{"distance_Å": 0.3, "r²SCAN": 10958.2, "LDA": 10939.1, "PBE0": 10952.8, "ωB97M-V": 10958.1, "Hartree–Fock": 10956.9, "MP2": 10961.1, "CCSD(T)": 10960.5, "ZBL": 11951.8, "Kr–C": 11072.3, "Molière": 11871.9}, {"distance_Å": 0.35, "r²SCAN": 7227.6, "LDA": 7212.4, "PBE0": 7223.6, "ωB97M-V": 7228.3, "Hartree–Fock": 7226.9, "MP2": 7231.4, "CCSD(T)": 7230.7, "ZBL": 7982.1, "Kr–C": 7361.6, "Molière": 8271.2}, {"distance_Å": 0.4, "r²SCAN": 4859.4, "LDA": 4848.1, "PBE0": 4856.6, "ωB97M-V": 4860.2, "Hartree–Fock": 4857.0, "ZBL": 5519.1, "Kr–C": 5056.1, "Molière": 5939.5}, {"distance_Å": 0.45, "r²SCAN": 3372.6, "LDA": 3363.4, "PBE0": 3370.6, "ωB97M-V": 3373.7, "Hartree–Fock": 3371.3, "ZBL": 3923.2, "Kr–C": 3565.1, "Molière": 4357.5}, {"distance_Å": 0.5, "r²SCAN": 2407.5, "LDA": 2399.8, "PBE0": 2406.1, "ωB97M-V": 2408.9, "Hartree–Fock": 2407.6, "ZBL": 2852.3, "Kr–C": 2569.0, "Molière": 3247.7}, {"distance_Å": 0.6, "r²SCAN": 1287.1, "LDA": 1281.5, "PBE0": 1286.8, "ωB97M-V": 1289.2, "Hartree–Fock": 1290.1, "ZBL": 1588.7, "Kr–C": 1405.4, "Molière": 1865.3}, {"distance_Å": 0.7, "r²SCAN": 695.8, "LDA": 691.9, "PBE0": 696.1, "ωB97M-V": 698.1, "Hartree–Fock": 699.5, "ZBL": 932.7, "Kr–C": 810.7, "Molière": 1105.1}, {"distance_Å": 0.8, "r²SCAN": 384.3, "LDA": 381.2, "PBE0": 384.8, "ωB97M-V": 386.1, "Hartree–Fock": 387.9, "MP2": 382.1, "CCSD(T)": 383.8, "ZBL": 569.4, "Kr–C": 486.1, "Molière": 668.9}, {"distance_Å": 0.9, "r²SCAN": 219.7, "LDA": 217.2, "PBE0": 220.4, "ωB97M-V": 221.4, "Hartree–Fock": 224.0, "MP2": 217.3, "CCSD(T)": 219.2, "ZBL": 358.5, "Kr–C": 299.8, "Molière": 411.5}, {"distance_Å": 1.0, "r²SCAN": 128.7, "LDA": 126.4, "PBE0": 129.4, "ωB97M-V": 130.3, "Hartree–Fock": 133.7, "MP2": 126.3, "CCSD(T)": 128.4, "ZBL": 231.6, "Kr–C": 188.7, "Molière": 256.3}, {"distance_Å": 1.1, "r²SCAN": 75.72, "LDA": 73.54, "PBE0": 76.6, "ωB97M-V": 77.38, "Hartree–Fock": 81.58, "MP2": 73.24, "CCSD(T)": 75.74, "ZBL": 152.9, "Kr–C": 120.7, "Molière": 161.3}, {"distance_Å": 1.2, "r²SCAN": 44.01, "LDA": 41.9, "PBE0": 44.97, "ωB97M-V": 45.68, "Hartree–Fock": 50.55, "MP2": 41.38, "CCSD(T)": 44.24, "ZBL": 103.1, "Kr–C": 78.15, "Molière": 102.3}, {"distance_Å": 1.3, "r²SCAN": 24.95, "LDA": 22.87, "PBE0": 25.97, "ωB97M-V": 26.6, "Hartree–Fock": 32.04, "MP2": 22.16, "CCSD(T)": 25.33, "ZBL": 70.7, "Kr–C": 51.07, "Molière": 65.36}, {"distance_Å": 1.4, "r²SCAN": 13.56, "LDA": 11.38, "PBE0": 14.54, "ωB97M-V": 15.07, "Hartree–Fock": 21.12, "MP2": 10.55, "CCSD(T)": 13.85, "ZBL": 49.31, "Kr–C": 33.62, "Molière": 42.01}, {"distance_Å": 1.5, "r²SCAN": 6.576, "LDA": 4.522, "PBE0": 7.58, "ωB97M-V": 8.18, "Hartree–Fock": 14.51, "MP2": 3.75, "CCSD(T)": 7.054, "ZBL": 34.92, "Kr–C": 22.27, "Molière": 27.14}, {"distance_Å": 1.6, "r²SCAN": 2.395, "LDA": 0.37, "PBE0": 3.429, "ωB97M-V": 4.015, "Hartree–Fock": 10.48, "MP2": -0.46, "CCSD(T)": 2.956, "ZBL": 25.06, "Kr–C": 14.83, "Molière": 17.61}, {"distance_Å": 1.8, "r²SCAN": -1.555, "LDA": -3.61, "PBE0": -0.498, "ωB97M-V": 0.076, "Hartree–Fock": 5.933, "MP2": -4.511, "CCSD(T)": -1.139, "ZBL": 13.38, "Kr–C": 6.656, "Molière": 7.497}, {"distance_Å": 2.0, "r²SCAN": -2.805, "LDA": -4.84, "PBE0": -1.753, "ωB97M-V": -1.209, "Hartree–Fock": 3.328, "MP2": -5.276, "CCSD(T)": -2.614, "ZBL": 7.431, "Kr–C": 3.027, "Molière": 3.232}], "closest_approach": {"about": "The turning point of a head-on collision with that energy in the centre-of-mass frame, by interpolating each method's energies.", "values": [{"energy_eV": 1, "distance_Å": {"r²SCAN": 1.65, "LDA": 1.581, "PBE0": 1.696, "ωB97M-V": 1.729, "MP2": 1.559, "CCSD(T)": 1.672, "ZBL": 2.756, "Kr–C": 2.286, "Molière": 2.283}, "formulas'_errors_in_%_of_r²SCAN's_distance": {"ZBL": 67.1, "Kr–C": 38.5, "Molière": 38.4}, "of_the_methods_but_Hartree–Fock": {"spread_in_%_of_r²SCAN's_distance": 10.3, "against_ZBL": "all stop the atoms closer together"}}, {"energy_eV": 3, "distance_Å": {"r²SCAN": 1.581, "LDA": 1.531, "PBE0": 1.614, "ωB97M-V": 1.635, "MP2": 1.515, "CCSD(T)": 1.599, "ZBL": 2.33, "Kr–C": 2.002, "Molière": 2.018}, "formulas'_errors_in_%_of_r²SCAN's_distance": {"ZBL": 47.3, "Kr–C": 26.6, "Molière": 27.6}, "of_the_methods_but_Hartree–Fock": {"spread_in_%_of_r²SCAN's_distance": 7.6, "against_ZBL": "all stop the atoms closer together"}}, {"energy_eV": 10, "distance_Å": {"r²SCAN": 1.445, "LDA": 1.417, "PBE0": 1.459, "ωB97M-V": 1.468, "Hartree–Fock": 1.615, "MP2": 1.406, "CCSD(T)": 1.45, "ZBL": 1.898, "Kr–C": 1.698, "Molière": 1.732}, "formulas'_errors_in_%_of_r²SCAN's_distance": {"ZBL": 31.3, "Kr–C": 17.5, "Molière": 19.9}, "of_the_methods_but_Hartree–Fock": {"spread_in_%_of_r²SCAN's_distance": 4.3, "against_ZBL": "all stop the atoms closer together"}}, {"energy_eV": 30, "distance_Å": {"r²SCAN": 1.268, "LDA": 1.256, "PBE0": 1.274, "ωB97M-V": 1.278, "Hartree–Fock": 1.315, "MP2": 1.253, "CCSD(T)": 1.27, "ZBL": 1.545, "Kr–C": 1.428, "Molière": 1.477}, "formulas'_errors_in_%_of_r²SCAN's_distance": {"ZBL": 21.9, "Kr–C": 12.6, "Molière": 16.5}, "of_the_methods_but_Hartree–Fock": {"spread_in_%_of_r²SCAN's_distance": 2.0, "against_ZBL": "all stop the atoms closer together"}}, {"energy_eV": 100, "distance_Å": {"r²SCAN": 1.048, "LDA": 1.043, "PBE0": 1.049, "ωB97M-V": 1.051, "Hartree–Fock": 1.058, "MP2": 1.043, "CCSD(T)": 1.047, "ZBL": 1.208, "Kr–C": 1.143, "Molière": 1.205}, "formulas'_errors_in_%_of_r²SCAN's_distance": {"ZBL": 15.3, "Kr–C": 9.1, "Molière": 15.0}, "of_the_methods_but_Hartree–Fock": {"spread_in_%_of_r²SCAN's_distance": 0.7, "against_ZBL": "all stop the atoms closer together"}}, {"energy_eV": 300, "distance_Å": {"r²SCAN": 0.844, "LDA": 0.842, "PBE0": 0.844, "ωB97M-V": 0.845, "Hartree–Fock": 0.846, "MP2": 0.843, "CCSD(T)": 0.844, "ZBL": 0.94, "Kr–C": 0.9, "Molière": 0.966}, "formulas'_errors_in_%_of_r²SCAN's_distance": {"ZBL": 11.4, "Kr–C": 6.7, "Molière": 14.6}, "of_the_methods_but_Hartree–Fock": {"spread_in_%_of_r²SCAN's_distance": 0.3, "against_ZBL": "all stop the atoms closer together"}}, {"energy_eV": 1000, "distance_Å": {"r²SCAN": 0.641, "LDA": 0.64, "PBE0": 0.641, "ωB97M-V": 0.641, "Hartree–Fock": 0.641, "ZBL": 0.686, "Kr–C": 0.661, "Molière": 0.72}, "formulas'_errors_in_%_of_r²SCAN's_distance": {"ZBL": 7.1, "Kr–C": 3.1, "Molière": 12.3}, "of_the_methods_but_Hartree–Fock": {"spread_in_%_of_r²SCAN's_distance": 0.2, "against_ZBL": "all stop the atoms closer together"}}, {"energy_eV": 3000, "distance_Å": {"r²SCAN": 0.467, "LDA": 0.4666, "PBE0": 0.4669, "ωB97M-V": 0.4671, "Hartree–Fock": 0.467, "ZBL": 0.4919, "Kr–C": 0.476, "Molière": 0.514}, "formulas'_errors_in_%_of_r²SCAN's_distance": {"ZBL": 5.3, "Kr–C": 1.9, "Molière": 10.0}, "of_the_methods_but_Hartree–Fock": {"spread_in_%_of_r²SCAN's_distance": 0.1, "against_ZBL": "all stop the atoms closer together"}}]}, "momentum_transfer_cross_section": {"about": "The classical scattering integral of 1 − cos θ over the impact area, at that energy in the centre-of-mass frame, by our own quadrature. A calculated curve counts only where it's positive, so the pair's attraction is left out. The nuclear stopping is the energy that the moving atom loses to one at rest, integrated over the impact area, and so is that area times half its loss in a head-on collision. It's for the elements' mean masses, and leaves out electronic stopping.", "values": [{"energy_eV": 100, "area_Å²": {"r²SCAN": 3.92, "LDA": 3.88, "PBE0": 3.93, "ωB97M-V": 3.94, "MP2": 3.88, "CCSD(T)": 3.91, "ZBL": 5.31, "Kr–C": 4.7, "Molière": 5.15}, "formulas'_errors_in_%_of_r²SCAN's_area": {"ZBL": 35.5, "Kr–C": 20.0, "Molière": 31.6}, "nuclear_stopping": {"Ni on Hf": {"energy_in_the_laboratory_eV": 133, "eV_Å²": {"r²SCAN": 194.0, "ZBL": 263.0}}, "Hf on Ni": {"energy_in_the_laboratory_eV": 404, "eV_Å²": {"r²SCAN": 589.0, "ZBL": 799.0}}}}, {"energy_eV": 300, "area_Å²": {"r²SCAN": 2.6, "LDA": 2.59, "PBE0": 2.6, "ωB97M-V": 2.61, "MP2": 2.6, "CCSD(T)": 2.6, "ZBL": 3.28, "Kr–C": 3.0, "Molière": 3.41}, "formulas'_errors_in_%_of_r²SCAN's_area": {"ZBL": 26.3, "Kr–C": 15.2, "Molière": 31.0}, "nuclear_stopping": {"Ni on Hf": {"energy_in_the_laboratory_eV": 399, "eV_Å²": {"r²SCAN": 386.0, "ZBL": 488.0}}, "Hf on Ni": {"energy_in_the_laboratory_eV": 1212, "eV_Å²": {"r²SCAN": 1170.0, "ZBL": 1480.0}}}}, {"energy_eV": 1000, "area_Å²": {"r²SCAN": 1.54, "LDA": 1.54, "PBE0": 1.54, "ωB97M-V": 1.54, "ZBL": 1.81, "Kr–C": 1.68, "Molière": 1.98}, "formulas'_errors_in_%_of_r²SCAN's_area": {"ZBL": 17.7, "Kr–C": 8.9, "Molière": 28.3}, "nuclear_stopping": {"Ni on Hf": {"energy_in_the_laboratory_eV": 1329, "eV_Å²": {"r²SCAN": 762.0, "ZBL": 897.0}}, "Hf on Ni": {"energy_in_the_laboratory_eV": 4041, "eV_Å²": {"r²SCAN": 2320.0, "ZBL": 2730.0}}}}, {"energy_eV": 3000, "area_Å²": {"r²SCAN": 0.866, "LDA": 0.865, "PBE0": 0.866, "ωB97M-V": 0.866, "ZBL": 0.969, "Kr–C": 0.904, "Molière": 1.07}, "formulas'_errors_in_%_of_r²SCAN's_area": {"ZBL": 11.8, "Kr–C": 4.4, "Molière": 23.5}, "nuclear_stopping": {"Ni on Hf": {"energy_in_the_laboratory_eV": 3986, "eV_Å²": {"r²SCAN": 1290.0, "ZBL": 1440.0}}, "Hf on Ni": {"energy_in_the_laboratory_eV": 12123, "eV_Å²": {"r²SCAN": 3910.0, "ZBL": 4370.0}}}}]}, "electronic_states": {"about": "In r²SCAN. The screening is the energy as a share of the bare nuclei's repulsion. The spin is the excess of electrons with one spin over those with the other, or 2S. Where S² is well over S(S + 1), the determinant mixes several spin states, and its spin needn't be the true ground state's. Other methods' spins are given where their lowest configuration's differs. A dipole is positive if the second atom's end is. The next configuration's energy is over the lowest's, and is given only where one that was run lies within 1 eV. It has to differ in its numbers of σ, π, δ or φ electrons, or of doubly filled orbitals.", "values": [{"distance_Å": 0.3, "screening": 0.113, "electrons": "35 σ, 42 π, 19 δ, 4 φ", "spin": 4, "S²": 6.01, "highest_filled_level_eV": -4.53, "dipole_D": -0.69, "next_configuration_eV": 0.43, "starts_tried": 21}, {"distance_Å": 0.35, "screening": 0.0871, "electrons": "35 σ, 42 π, 19 δ, 4 φ", "spin": 4, "S²": 6.01, "highest_filled_level_eV": -6.15, "dipole_D": 0.0, "next_configuration_eV": 0.89, "starts_tried": 17}, {"distance_Å": 0.4, "screening": 0.067, "electrons": "36 σ, 42 π, 18 δ, 4 φ", "spin": 4, "S²": 6.19, "highest_filled_level_eV": -6.39, "dipole_D": 0.23, "next_configuration_eV": 0.87, "starts_tried": 18}, {"distance_Å": 0.45, "screening": 0.0523, "electrons": "36 σ, 42 π, 18 δ, 4 φ", "spin": 4, "S²": 6.05, "highest_filled_level_eV": -5.73, "dipole_D": 0.87, "next_configuration_eV": 0.68, "starts_tried": 21}, {"distance_Å": 0.5, "screening": 0.0415, "electrons": "36 σ, 42 π, 18 δ, 4 φ", "spin": 4, "S²": 6.02, "highest_filled_level_eV": -4.96, "dipole_D": 0.74, "next_configuration_eV": 1.0, "starts_tried": 19}, {"distance_Å": 0.6, "screening": 0.0266, "electrons": "37 σ, 42 π, 17 δ, 4 φ", "spin": 4, "S²": 6.0, "highest_filled_level_eV": -4.12, "dipole_D": 3.84, "next_configuration_eV": 0.11, "starts_tried": 29}, {"distance_Å": 0.7, "screening": 0.0168, "electrons": "37 σ, 42 π, 17 δ, 4 φ", "spin": 4, "S²": 6.0, "highest_filled_level_eV": -3.56, "dipole_D": 4.36, "next_configuration_eV": 0.55, "starts_tried": 22}, {"distance_Å": 0.8, "screening": 0.0106, "electrons": "38 σ, 42 π, 16 δ, 4 φ", "spin": 2, "S²": 2.17, "highest_filled_level_eV": -4.56, "dipole_D": 2.62, "next_configuration_eV": 0.57, "starts_tried": 18}, {"distance_Å": 0.9, "screening": 0.00681, "electrons": "38 σ, 42 π, 16 δ, 4 φ", "spin": 2, "S²": 2.14, "highest_filled_level_eV": -4.36, "dipole_D": 2.83, "next_configuration_eV": 0.68, "starts_tried": 17}, {"distance_Å": 1.0, "screening": 0.00443, "electrons": "38 σ, 42 π, 16 δ, 4 φ", "spin": 2, "S²": 2.18, "highest_filled_level_eV": -4.24, "dipole_D": 2.89, "next_configuration_eV": 0.64, "starts_tried": 19}, {"distance_Å": 1.1, "screening": 0.00287, "electrons": "38 σ, 42 π, 16 δ, 4 φ", "spin": 2, "S²": 2.23, "highest_filled_level_eV": -4.11, "dipole_D": 2.94, "next_configuration_eV": 0.52, "starts_tried": 18}, {"distance_Å": 1.2, "screening": 0.00182, "electrons": "38 σ, 42 π, 16 δ, 4 φ", "spin": 2, "S²": 2.25, "highest_filled_level_eV": -3.95, "dipole_D": 3.04, "next_configuration_eV": 0.35, "starts_tried": 35}, {"distance_Å": 1.3, "screening": 0.00112, "electrons": "38 σ, 42 π, 16 δ, 4 φ", "spin": 2, "S²": 2.23, "highest_filled_level_eV": -3.77, "dipole_D": 3.14, "next_configuration_eV": 0.15, "starts_tried": 37}, {"distance_Å": 1.4, "screening": 0.000654, "electrons": "39 σ, 41 π, 16 δ, 4 φ", "spin": 2, "S²": 2.05, "highest_filled_level_eV": -3.64, "dipole_D": 2.21, "next_configuration_eV": 0.02, "starts_tried": 36}, {"distance_Å": 1.5, "screening": 0.00034, "electrons": "39 σ, 40 π, 17 δ, 4 φ", "spin": 2, "S²": 2.02, "highest_filled_level_eV": -3.44, "dipole_D": 1.33, "next_configuration_eV": 0.12, "starts_tried": 35}, {"distance_Å": 1.6, "screening": 0.000132, "electrons": "39 σ, 40 π, 17 δ, 4 φ", "spin": 2, "S²": 2.02, "highest_filled_level_eV": -3.4, "dipole_D": 1.44, "spin_in_other_methods": {"LDA": 0, "Hartree–Fock": 0, "MP2": 0, "CCSD(T)": 0}, "next_configuration_eV": 0.15, "starts_tried": 32}, {"distance_Å": 1.8, "screening": -9.64e-05, "electrons": "39 σ, 40 π, 17 δ, 4 φ", "spin": 2, "S²": 2.03, "highest_filled_level_eV": -3.38, "dipole_D": 1.68, "spin_in_other_methods": {"LDA": 0, "Hartree–Fock": 0, "MP2": 0, "CCSD(T)": 0}, "next_configuration_eV": 0.05, "starts_tried": 34}, {"distance_Å": 2.0, "screening": -0.000193, "electrons": "40 σ, 40 π, 16 δ, 4 φ", "spin": 0, "S²": 0.78, "highest_filled_level_eV": -3.78, "dipole_D": 1.95, "spin_in_other_methods": {"PBE0": 2, "MP2": 2}, "next_configuration_eV": 0.02, "starts_tried": 39}]}, "convergence_with_the_basis": [{"distance_Å": 0.45, "r²SCAN_eV": {"double_zeta": 3419.1, "triple_zeta": 3372.6, "quadruple_zeta": 3367.9}, "triple_over_quadruple_in_%": 0.1}, {"distance_Å": 0.8, "r²SCAN_eV": {"double_zeta": 390.8, "triple_zeta": 384.3, "quadruple_zeta": 383.5}, "triple_over_quadruple_in_%": 0.2}, {"distance_Å": 1.3, "r²SCAN_eV": {"double_zeta": 25.46, "triple_zeta": 24.95, "quadruple_zeta": 24.76}, "triple_over_quadruple_in_%": 0.7}, {"distance_Å": 1.6, "r²SCAN_eV": {"double_zeta": 2.533, "triple_zeta": 2.395, "quadruple_zeta": 2.353}, "triple_over_quadruple_in_%": 1.8}], "against_VASP": {"about": "How close VASP's PAW files can come. These are other runs than those above: r²SCAN without spin and with Fermi smearing of 0.3 eV, for the pair and its atoms, so that both codes treat spin and occupations alike. The values are free energies. VASP had its PBE-made files, a cubic box of 11 Å and the stated cutoff. Its error is against PySCF with all electrons, and includes those of its frozen cores, its overlapping spheres, its cutoff and its box, and that of PySCF's basis. The box's reached 3.5% in tests with Cs, at 3 eV. VASP's error is given as a percentage only where the all-electron repulsion is over 3 eV. A null is a run that didn't converge or finish, as VASP's may not where its spheres overlap far.", "values": [{"distance_Å": 1.0, "all_electrons_eV": 128.2, "VASP_eV": {"Ni and Hf at 400 eV": 27.22, "Ni_pv and Hf_pv at 400 eV": 161.0, "Ni_sv_GW and Hf_sv_GW at 900 eV": 143.7}, "error_in_%": {"Ni and Hf at 400 eV": -78.8, "Ni_pv and Hf_pv at 400 eV": 25.6, "Ni_sv_GW and Hf_sv_GW at 900 eV": 12.1}}, {"distance_Å": 1.1, "all_electrons_eV": 75.16, "VASP_eV": {"Ni and Hf at 400 eV": 14.36, "Ni_pv and Hf_pv at 400 eV": 98.23, "Ni_sv_GW and Hf_sv_GW at 900 eV": 82.59}, "error_in_%": {"Ni and Hf at 400 eV": -80.9, "Ni_pv and Hf_pv at 400 eV": 30.7, "Ni_sv_GW and Hf_sv_GW at 900 eV": 9.9}}, {"distance_Å": 1.2, "all_electrons_eV": 43.33, "VASP_eV": {"Ni and Hf at 400 eV": 6.837, "Ni_pv and Hf_pv at 400 eV": 56.73, "Ni_sv_GW and Hf_sv_GW at 900 eV": 46.37}, "error_in_%": {"Ni and Hf at 400 eV": -84.2, "Ni_pv and Hf_pv at 400 eV": 30.9, "Ni_sv_GW and Hf_sv_GW at 900 eV": 7.0}}, {"distance_Å": 1.3, "all_electrons_eV": 24.1, "VASP_eV": {"Ni and Hf at 400 eV": 2.307, "Ni_pv and Hf_pv at 400 eV": 30.54, "Ni_sv_GW and Hf_sv_GW at 900 eV": 25.24}, "error_in_%": {"Ni and Hf at 400 eV": -90.4, "Ni_pv and Hf_pv at 400 eV": 26.8, "Ni_sv_GW and Hf_sv_GW at 900 eV": 4.7}}, {"distance_Å": 1.4, "all_electrons_eV": 12.55, "VASP_eV": {"Ni and Hf at 400 eV": -0.44, "Ni_pv and Hf_pv at 400 eV": 15.11, "Ni_sv_GW and Hf_sv_GW at 900 eV": 12.98}, "error_in_%": {"Ni and Hf at 400 eV": -103.5, "Ni_pv and Hf_pv at 400 eV": 20.4, "Ni_sv_GW and Hf_sv_GW at 900 eV": 3.4}}, {"distance_Å": 1.5, "all_electrons_eV": 5.658, "VASP_eV": {"Ni and Hf at 400 eV": -1.976, "Ni_pv and Hf_pv at 400 eV": 6.466, "Ni_sv_GW and Hf_sv_GW at 900 eV": 5.823}, "error_in_%": {"Ni and Hf at 400 eV": -134.9, "Ni_pv and Hf_pv at 400 eV": 14.3, "Ni_sv_GW and Hf_sv_GW at 900 eV": 2.9}}, {"distance_Å": 1.6, "all_electrons_eV": 1.554, "VASP_eV": {"Ni and Hf at 400 eV": -2.813, "Ni_pv and Hf_pv at 400 eV": 1.722, "Ni_sv_GW and Hf_sv_GW at 900 eV": 1.595}}, {"distance_Å": 1.8, "all_electrons_eV": -2.319, "VASP_eV": {"Ni and Hf at 400 eV": -3.607, "Ni_pv and Hf_pv at 400 eV": -2.363, "Ni_sv_GW and Hf_sv_GW at 900 eV": -2.363}}, {"distance_Å": 2.0, "all_electrons_eV": -3.534, "VASP_eV": {"Ni and Hf at 400 eV": -3.85, "Ni_pv and Hf_pv at 400 eV": -3.553, "Ni_sv_GW and Hf_sv_GW at 900 eV": -3.558}}, {"distance_Å": 2.2, "all_electrons_eV": -3.644, "VASP_eV": {"Ni and Hf at 400 eV": -3.679, "Ni_pv and Hf_pv at 400 eV": -3.639, "Ni_sv_GW and Hf_sv_GW at 900 eV": -3.634}}]}, "notes_on_the_results": {"doubts": ["The free Ni atom was run several times, for different pairs, and ended in determinants within 0.001 eV of each other, which differ in how its open shell is filled. Their highest filled levels run from -5.02 to -4.99 eV, so that level is unsure by 0.6%.", "At 0.9, 1.5, 2 Å a coupled-cluster amplitude is over 0.25, so one determinant describes the pair poorly, and MP2 and CCSD(T) are less sure there.", "At 1.3, 1.4, 1.5, 1.6, 1.8, 2 Å MP2 is over 1.5 eV and over 10% from CCSD(T), so its second order isn't enough there."]}, "run_times": ["a free atom's levels in PySCF, in r²SCAN and then Hartree–Fock, to choose its frozen core, 2 runs (1 atoms): 14 to 20 s each on 16 vCPUs (AMD EPYC).", "all-electron runs of a free atom in PySCF: a search of its configurations in r²SCAN, and then LDA, PBE0, ωB97M-V, Hartree–Fock, MP2 and CCSD(T), 2 runs (1 atoms): 80 to 657 s each on 16 vCPUs (AMD EPYC).", "all-electron runs of the pair at each distance in PySCF: a search of its configurations in r²SCAN, and then LDA, PBE0, ωB97M-V, Hartree–Fock, MP2 and CCSD(T) (2 atoms): 13,927 s on 32 vCPUs (AMD EPYC).", "a search of the pair's configurations, in all-electron Hartree–Fock in PySCF (2 atoms): 9,574 s on 16 vCPUs (AMD EPYC).", "all-electron runs of a free atom in PySCF, from each high-spin filling of its s and d orbitals: r²SCAN, LDA, PBE0, ωB97M-V, Hartree–Fock, MP2 and CCSD(T), 2 runs (1 atoms): 100 to 282 s each on 16 vCPUs (AMD EPYC).", "all-electron r²SCAN single points without spin in PySCF, of the pair and its atoms (2 atoms): 316 s on 16 vCPUs (AMD EPYC)."]}